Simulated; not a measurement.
{"material": "amorphous Si₈₈Zr₁₂ oxynitride with 72% N", "nominal_atomic_percent": {"N": 42.86, "O": 16.67, "Si": 35.62, "Zr": 4.86}, "how_its_cells_were_made": "The learned potential PET-MAD-S 1.6 cooled 6 melts of about 100 atoms (starting temperature 3600 to 4200 K) at 79 to 93 K/ps, with its pressure corrected to DFT's, to 45% of their starting temperature, and then to 300 K in a few ps. VASP, in r²SCAN+rVV10 without spin, then relaxed each glass's atoms and volume at 0 K. Springs kept the hot anions from pairing. So fast a quench leaves more disorder than a real glass has, and the composition may really crystallise or unmix.", "cell": "Number 5 of 6. One cell's values scatter about the glass's.", "atoms_in_the_cell": {"N": 44, "O": 16, "Si": 36, "Zr": 5}, "structure": {"method": "A learned potential's quench, last relaxed in r²SCAN+rVV10 by our DFT code.", "cubic_cell_side_angstrom": 10.477, "positions_angstrom": {"N": [[7.94, 9.29, 6.59], [2.54, 6.32, 3.41], [7.0, 3.8, 1.39], [4.49, 8.38, 3.74], [8.51, 6.47, 7.47], [3.09, 8.08, 1.05], [5.53, 4.05, 4.09], [6.33, 3.52, 9.16], [3.61, 5.1, 5.42], [8.41, 7.55, 1.78], [4.56, 8.63, 9.08], [8.76, 1.68, 7.22], [2.34, 6.61, 9.06], [1.95, 2.25, 1.63], [0.65, 4.17, 3.34], [7.28, 9.73, 3.65], [5.9, 8.63, 1.21], [8.43, 2.38, 10.11], [3.72, 1.82, 5.09], [0.07, 8.1, 7.3], [0.64, 6.72, 1.84], [10.4, 3.55, 8.36], [0.81, 5.65, 5.83], [4.46, 2.9, 1.82], [3.42, 3.05, 9.74], [6.98, 0.53, 8.65], [2.76, 0.47, 10.17], [5.02, 3.09, 6.76], [2.21, 9.31, 8.33], [4.37, 9.22, 6.18], [6.55, 6.78, 5.35], [6.33, 0.71, 5.82], [0.8, 10.32, 1.53], [0.97, 1.21, 3.89], [7.08, 6.19, 10.31], [6.26, 1.6, 2.85], [4.3, 0.79, 7.93], [5.51, 1.08, 0.05], [7.51, 4.16, 6.49], [3.86, 0.08, 2.06], [9.71, 2.17, 1.82], [10.36, 0.75, 9.6], [1.96, 10.14, 5.77], [1.96, 8.95, 3.51]], "O": [[1.53, 2.68, 5.97], [8.13, 8.34, 9.04], [1.69, 1.5, 7.98], [8.91, 5.68, 4.7], [9.72, 6.5, 9.88], [8.15, 1.97, 4.59], [2.17, 4.38, 7.75], [9.83, 3.44, 5.47], [5.97, 6.2, 2.32], [4.74, 5.19, 0.16], [2.34, 4.75, 1.16], [2.39, 7.68, 5.82], [5.43, 5.51, 7.81], [9.79, 9.32, 3.47], [8.61, 10.17, 1.18], [9.38, 4.81, 1.2]], "Si": [[1.49, 0.35, 9.07], [0.72, 10.08, 3.26], [1.44, 8.86, 6.79], [8.65, 3.33, 1.09], [0.67, 2.5, 2.75], [9.9, 0.68, 0.82], [9.52, 2.14, 8.77], [1.31, 3.02, 7.53], [9.62, 6.44, 1.13], [7.81, 5.78, 5.94], [4.32, 3.57, 5.24], [2.28, 6.07, 5.16], [6.83, 1.92, 9.64], [2.35, 0.6, 1.32], [6.15, 4.07, 7.53], [10.3, 4.79, 4.79], [3.03, 8.02, 9.74], [5.02, 1.28, 1.75], [6.26, 4.65, 0.04], [2.04, 1.32, 5.23], [8.46, 9.18, 2.54], [8.48, 2.81, 5.96], [4.0, 1.48, 9.49], [8.21, 6.68, 9.18], [7.58, 0.4, 7.08], [3.18, 8.98, 4.85], [3.09, 3.32, 0.92], [5.9, 3.3, 2.65], [1.99, 7.69, 2.36], [3.94, 9.6, 7.78], [8.9, 8.22, 7.41], [6.78, 7.15, 1.33], [4.4, 8.89, 2.04], [4.82, 1.42, 6.41], [7.03, 0.87, 4.15], [1.51, 5.31, 2.42]], "Zr": [[5.02, 6.11, 4.07], [6.34, 9.4, 9.8], [3.77, 5.01, 8.87], [6.25, 8.81, 5.26], [0.61, 5.84, 8.02]]}}, "density": {"method": "The volume that VASP's r²SCAN+rVV10 gave after the learned potential's quench.", "known_error": "It was 4% from the measured density (root mean square) in 45 oxide glasses and dense films.", "g_per_cm3": 3.38}, "thermal_conductivity": {"method": "Calculated by the harmonic theory of Allen and Feldman, in r²SCAN+rVV10 without spin, by our plane-wave PAW DFT code. That relaxed the cell's atoms again at its volume, to 0.003 eV/Å, and found its force constants by perturbation theory, at 500 eV and Γ. They were interpolated to 4×4×4 wavevectors, with the long-ranged forces of the Born charges. A mode's diffusivity sums its couplings to the others by the heat flux, and we gave that sum's delta function a Gaussian's standard deviation of 1.7 meV, which is four spacings of the lower half of the modes. The modes have Bose–Einstein statistics, and the structure is frozen at every temperature. Anharmonicity, the long free paths of sound waves, any electrons' heat and a film's interfaces are left out.", "known_error": "It usually reads low, and it failed its check on films. For about 55 bulk oxide glasses at room temperature, it gave a median 0.8 of the measured value, and 0.65 to 1.1 for eight in ten. About a quarter of those were measured as diffusivities, which we multiplied by our own heat capacities. For 19 oxide and nitride films the median was 0.8 too, but that range was 0.5 to 1.6, and it predicted the changes between one laboratory's films no better than assuming none. In–Zn and In–Ga–Zn oxides read 0.45 to 0.75, and no oxide of Hf or Zr could be checked. Other temperatures are nearly unchecked, and the cold values can be much lower still, as Si₃N₄'s was at 100 K.", "cautions": ["Some of these results are doubtful; see the notes after them."], "at_300_k_w_per_m_k": 1.18, "along_x_y_and_z_at_300_k_w_per_m_k": [1.21, 1.19, 1.15], "by_temperature_w_per_m_k": {"100 K": 0.439, "150 K": 0.703, "200 K": 0.908, "250 K": 1.06, "300 K": 1.18, "400 K": 1.34, "500 K": 1.44, "600 K": 1.5}, "notes_on_the_results": {"cautions": ["In this cell, halving or doubling the Gaussian changes the value at 100 K by 14%."]}}, "dielectric_response": {"method": "Perturbation theory in r²SCAN+rVV10 by our DFT code, on a shifted 2×2×2 mesh, with the ions' part from the harmonic modes at Γ. One soft mode can dominate that part in a cell.", "known_error": "These weren't themselves checked against measurements. In 356 oxide cells both constants were a median 2% above those of a method in VASP, whose static constant erred by about 25% against measured oxides. That one was 1.6 to 1.8 times too high for five of nine films with much La or Zr, and only 0.4 to 0.6 of the four highest measured constants, those of Nb₂O₅, SrTa₂O₆, LaLuO₃ and a bismuth borate.", "electronic_dielectric_constant": 4.15, "static_dielectric_constant": 9.51, "mean_born_charges_e": {"N": -2.51, "O": -2.1, "Si": 3.36, "Zr": 4.59}}, "run_times": ["r²SCAN+rVV10 relaxation, perturbation theory with a field and Allen–Feldman sums in our DFT code (101 atoms): 437 s on 16 vCPUs (AMD EPYC)."]}